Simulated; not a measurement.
{"formula": "Ca2Ni4RuGe3", "space_group": "P-4m2", "property": "altermagnetism and spin splitting", "method": {"name": "r²SCAN", "program": "dft", "known_error": "Its classing of a given order agreed with a second analysis for all 137 antiferromagnets in our tests, so it is as sure as the calculated order and structure."}, "notes": ["The remaining notes are on the crystal's structure and ground state.", "r²SCAN can give a metal moments that are too large, or that the real one lacks, and can choose the wrong order."], "caution": "The crystal's structure or ground state is in some doubt; see the notes after the results.", "values": {"is_altermagnet": false, "largest_spin_moment_within_a_sphere_μB": 0.97}, "structure": {"cell": {"a": 4.011, "c": 9.92}, "sites": [["Ca", "2g", 0, 0.5, 0.2481], ["Ni", "1a", 0, 0, 0], ["Ni", "1b", 0.5, 0.5, 0], ["Ni", "2g", 0, 0.5, 0.6335], ["Ru", "1c", 0.5, 0.5, 0.5], ["Ge", "1d", 0, 0, 0.5], ["Ge", "2g", 0, 0.5, 0.8727]], "relaxed_in": "r²SCAN", "starting_structure": "a calculated one from the Alexandria database"}, "ground_state": {"method": "r²SCAN", "program": "dft", "energy_above_hull_meV_per_atom": 74, "magnetic_order": "antiferromagnetic"}, "notes_on_the_results": {"notes": ["In the calculated order, spins are parallel out to 8.97 Å, and opposed in all of the Ru–Ru pairs at 9.92 Å and in all at 10.70 Å. The real crystal's pattern can be another.", "It isn't an altermagnet, since a translation takes one spin's atoms to the other's, which makes the two spins' bands the same at every k-point. None of the orders that were searched is one.", "The remaining notes are on the crystal's structure and ground state.", "The ground state leaves out spin–orbit coupling, which is strong on Ru, and can change or remove the moments, and with them the order and any gap."]}}